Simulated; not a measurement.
{"formula": "MnFeB2", "space_group": "Amm2", "property": "magnetic ground state among collinear orders", "method": {"name": "r²SCAN", "program": "dft", "known_error": "On metals of V to Ni other than oxides and halides in our tests, it told rightly whether a magnet has a net moment or is an antiferromagnet in 82 of 96, made strong magnets' net moments 14% too large on average, and gave moments to 13 of 22 that have no magnetic order. Its competing phases and elements may have used one too. Put on one zero, their energies agreed within 0.13 meV per atom in nine of ten, but about one magnetic run in fifty ended in another state."}, "notes": ["The moments are spins alone, and a site's is that within a sphere whose radius is about 0.4 of its atom's shortest bond.", "A label such as B1 counts that element's sites, in the structure's order.", "Moments that are too large can reverse the polarisation's sign, as they do in iron.", "In our tests r²SCAN made most magnetic metals' net moments too large, a few by over half. A weak moment can be several times too large, and even a large one may not be real."], "caution": "Some of these results are doubtful; see the notes after them.", "values": {"magnetic_order": "ferromagnetic", "kind_of_order_is_decided_in_this_method": true, "net_moment_μB_per_formula_unit": 4.42, "magnetisation_T": 1.55, "site_moments_μB": {"Mn": 2.47, "Fe": 2.06, "B1": -0.07, "B2": -0.09}, "spin_polarisation_at_fermi_level_percent": -19, "list_of_orders": [{"order": "parallel spins", "energy_meV_per_magnetic_atom": 0}, {"order": "spins opposed in none of the Fe–Mn pairs at 2.61 Å, all at 2.69 Å and all of the Mn–Mn pairs at 4.11 Å", "energy_meV_per_magnetic_atom": 48}, {"order": "spins opposed in 1/4 of the Fe–Mn pairs at 2.61 Å, 1/4 at 2.69 Å and half of the Mn–Mn pairs at 4.11 Å", "energy_meV_per_magnetic_atom": 106}, {"order": "Fe opposed to Mn (spins opposed in all of the Fe–Mn pairs at 2.61 Å, all at 2.69 Å and none of the Mn–Mn pairs at 4.11 Å) (1.6 μB on Fe)", "energy_meV_per_magnetic_atom": 243}]}, "measured": ["Measured on MnFeB2 (alloy, Pnma): saturation moment per atom 0.6816 μB (magnetometry)."], "structure": {"cell": {"a": 2.928, "b": 2.962, "c": 7.656}, "sites": [["Mn", "2a", 0, 0, 0], ["Fe", "2b", 0.5, 0, 0.295], ["B", "2a", 0, 0, 0.7144], ["B", "2b", 0.5, 0, 0.5823]], "relaxed_in": "r²SCAN", "starting_structure": "a calculated one, made by putting other elements into a structure from the Materials Project or the Crystallography Open Database and relaxing it with the learned potential PET-OMat"}, "ground_state": {"method": "r²SCAN", "program": "dft", "energy_above_hull_meV_per_atom": 0}, "notes_on_the_results": {"notes": ["By their coarse meshes of k-points, the list's energies can be several meV off.", "The polarisation is averaged over about 0.1 eV, and is negative since it favours the minority spin.", "This is the lowest state found from 16 collinear starts. The list's distances and energies, per Mn or Fe atom, are from rougher runs with fewer k-points, on the structure relaxed from parallel spins. With the two compared states relaxed and with the full k-points, the best other state lies 43 meV per Mn or Fe atom higher. The list leaves out further states, from +213 up."]}}